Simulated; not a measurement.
{"formula": "RuIn3", "space_group": "P4_2/mnm", "property": "electric field gradients and quadrupole couplings", "method": {"name": "r²SCAN", "program": "dft", "known_error": "In our tests on 74 crystals, 83 quadrupole couplings of various elements lay typically 10% from the measured ones, and within 25% four times in five, though small ones can be far off."}, "notes": ["The gradients are for atoms at rest. Vzz is the tensor's principal value of largest size. A coupling is the size of eQVzz/h, for the isotope's tabulated quadrupole moment Q (Stone, IAEA, INDC(NDS)-0833, 2021). A site's number counts its element's sites in the structure's order.", "Spin–orbit coupling is left out, which can move the gradients at and beside In. In our tests it moved some heavy elements' by next to nothing, and Bi's in Bi₂Se₃ by over half.", "The remaining notes are on the crystal's structure and ground state.", "In an intermetallic compound, boride, carbide or silicide of a transition metal, the gap in r²SCAN can be too wide as well as too narrow."], "caution": "Some of these results are doubtful; see the notes after them.", "structure": {"cell": {"a": 7.022, "c": 7.298}, "sites": [["Ru", "4f", 0.156, 0.156, 0], ["In", "4c", 0, 0.5, 0], ["In", "8j", 0.3448, 0.3448, 0.2636]], "relaxed_in": "r²SCAN", "starting_structure": "a calculated one from the Materials Project"}, "values": {"sites": {"Ru": {"Vzz_1e21_V_per_m2": 2.13, "asymmetry": 0.03, "isotope": "101Ru", "quadrupole_coupling_size_MHz": 23.7, "highest_NQR_line_MHz": 7.1}, "In1": {"Vzz_1e21_V_per_m2": -36.3, "asymmetry": 0.09, "Vzz_axis": "at right angles to c (towards a neighbouring Ru)", "isotope": "115In", "quadrupole_coupling_size_MHz": 677, "highest_NQR_line_MHz": 113}, "In2": {"Vzz_1e21_V_per_m2": 27.0, "asymmetry": 0.97, "isotope": "115In", "quadrupole_coupling_size_MHz": 504, "highest_NQR_line_MHz": 77.1}}}, "ground_state": {"method": "r²SCAN", "program": "dft", "energy_above_hull_meV_per_atom": 0, "magnetic_order": "none"}, "notes_on_the_results": {"notes": ["By Löwdin's projections, In1's p orbital along the axis of Vzz holds 0.83 electrons, and the two across it 0.49 each on average; In2's p orbital along the axis of Vzz holds 0.45 electrons, and the two across it 0.73 each on average. These counts move charge from anions to cations, so they compare only between sites with like neighbours, and to about 0.03 electron. They can explain a change of tens of percent in a gradient, but no smaller one.", "Where the asymmetry is near 1, Vzz's sign and axis say little.", "The remaining notes are on the crystal's structure and ground state.", "The crystal's relaxation began in space group P-4n2 with 16 atoms in the primitive cell, and ended within 0.03 Å of the higher symmetry of space group P4_2/mnm."]}, "run_times": {"this_property": ["r²SCAN single point with electric field gradients (16 atoms, 108 k-points): 12 s on 4 vCPUs (AMD EPYC).", "r²SCAN single point (16 atoms, 108 k-points): 22 s on 4 vCPUs (AMD EPYC).", "Together these used 2.3 vCPU-minutes."]}}